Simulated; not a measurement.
{"formula": "WMo3B4", "space_group": "Amm2", "property": "relaxed structure and formation energy", "method": {"name": "r²SCAN", "program": "dft", "known_error": "On alloys and other crystals with few anions or none in our tests, it missed measured formation enthalpies by 0.05 eV per atom and volumes by 1.5% on average. Its competing phases and elements may have used any of our builds. Put on one zero, their energies agreed within 0.13 meV per atom in nine of ten, but about one magnetic run in fifty ended in another state."}, "notes": ["A learned potential took the relaxation's first steps, and DFT finished it. No distortion of lower symmetry was looked for, except any that an order of spins or orbitals brings, so the crystal may be unstable against one.", "The values with spin–orbit coupling rest on a further run, with no atom moved. All the others leave it out.", "The hull is built from a list of measured and predicted phases of these elements, in the same method. Most of those were relaxed by a learned potential and then loosely by DFT, which in a few left the potential's cell as it was.", "In our tests the cohesive energies of 22 transition metals missed by 0.4 eV per atom on average, and a compound carries its elements' errors in proportion.", "The states at the Fermi level are averaged over about 0.1 eV.", "A label such as Mo1 counts that element's sites, in the structure's order.", "The formation energy is relative to bcc W, bcc Mo and α-rhombohedral B."], "structure": {"cell": {"a": 6.174, "b": 3.15, "c": 8.483}, "sites": [["W", "2a", 0, 0, 0], ["Mo", "2b", 0.5, 0, 0.0002], ["Mo", "4c", 0.2498, 0, 0.7113], ["B", "2a", 0, 0, 0.2952], ["B", "2b", 0.5, 0, 0.2966], ["B", "4c", 0.2498, 0, 0.4163]], "relaxed_in": "r²SCAN", "before_relaxation": {"source": "a calculated one, made by putting other elements into a structure from the Materials Project or the Crystallography Open Database and relaxing it with the learned potential PET-OMat", "space_group": "Amm2", "cell": {"a": 6.176, "b": 3.172, "c": 8.511}, "sites": [["W", "2a", 0, 0, 0], ["Mo", "2b", 0.5, 0, 0.0001], ["Mo", "4c", 0.2505, 0, 0.7124], ["B", "2a", 0, 0, 0.295], ["B", "2b", 0.5, 0, 0.2969], ["B", "4c", 0.2504, 0, 0.4173]]}}, "values": {"formation_energy_eV_per_atom": -0.481, "energy_above_hull_meV_per_atom": 12, "cohesive_energy_eV_per_atom": 6.68, "band_gap_eV": 0.0, "states_at_fermi_level_per_eV_per_atom": 0.42, "unenhanced_sommerfeld_coefficient_mJ_per_K2_per_mol_of_atoms": 0.98, "density_g_per_cm3": 10.37, "volume_Å3_per_atom": 10.31, "magnetic_order": "none", "formation_energy_with_spin_orbit_eV_per_atom": -0.473, "band_gap_with_spin_orbit_eV": 0.0, "states_at_fermi_level_with_spin_orbit_per_eV_per_atom": 0.42, "dimensions_of_bonding": 3, "is_polar": true, "nearest_neighbours_Å": {"B–B": 1.85, "Mo–B": 2.32, "W–B": 2.32}, "neighbours": {"W": "7 B (4 at 2.32, 2 at 2.34 and 1 at 2.50 Å), 8 Mo (4 at 2.84, 2 at 2.89 and 2 at 3.09 Å) and 2 W at 3.15 Å", "Mo1": "7 B (4 at 2.32, 2 at 2.34 and 1 at 2.51 Å), 8 Mo (4 at 2.84, 2 at 2.90 and 2 at 3.15 Å) and 2 W at 3.09 Å", "Mo2": "7 B (4 at 2.32, 2 at 2.35 and 1 at 2.50 Å), 7 Mo at 2.84 to 3.15 Å and 3 W (2 at 2.84 and 1 at 2.89 Å)", "B1": "2 B at 1.85 Å (113° apart), 4 Mo at 2.32 Å and 3 W (2 at 2.34 and 1 at 2.50 Å)", "B2": "2 B at 1.85 Å (113° apart) and 7 Mo (4 at 2.32, 2 at 2.34 and 1 at 2.51 Å)", "B3": "2 B at 1.85 Å (113° apart), 2 W at 2.32 Å and 5 Mo (2 at 2.32, 2 at 2.35 and 1 at 2.50 Å)"}, "lowest_mixture_of_other_formulas": [{"formula": "MoB", "space_group": "I4_1/amd", "share_of_atoms": 0.5, "formation_energy_eV_per_atom": -0.525, "structure_is_from": "the Materials Project"}, {"formula": "WMoB2", "space_group": "I4_1md", "share_of_atoms": 0.5, "formation_energy_eV_per_atom": -0.458, "structure_is_from": "OQMD"}], "energy_above_that_mixture_meV_per_atom": 11}, "notes_on_the_results": {"notes": ["The crystal lies 12 meV per atom above another structure of this formula, one from OQMD in space group Imm2. That structure has a formation energy of −0.492 eV per atom and 10.3 Å³ per atom, and is listed with 8 atoms in its primitive cell. On its own mesh of k-points, that structure's gap is zero in r²SCAN.", "No lower state came from starting with parallel or opposed spins."]}, "run_times": {"relaxation_and_ground_state": ["The learned potential PET-MAD, first guess at the structure, which DFT may not use (8 atoms): 14 s on 4 vCPUs (AMD EPYC).", "r²SCAN single point, 9 runs (8 atoms): from 9 s (432 k-points, light settings) to 23 s (1,024 k-points) on 4 vCPUs (AMD EPYC), summing to 2.3 min.", "r²SCAN single point, 4 runs (16 atoms, 216 k-points, spin-polarised, light settings): 10 to 15 s each on 16 vCPUs (AMD EPYC), summing to 51 s.", "r²SCAN relaxation, 2 runs (8 atoms): 9 s (480 k-points, 6 steps) and 11 s (1,024 k-points, 5 steps) on 16 vCPUs (AMD EPYC).", "r²SCAN single point with band energies (8 atoms, 540 k-points, bands at 426 k-points): 9 s on 16 vCPUs (AMD EPYC).", "r²SCAN single point with density of states (8 atoms, 300 k-points, 2,400-point k-mesh for the density of states): 9 s on 16 vCPUs (AMD EPYC).", "r²SCAN+SOC single point with density of states (8 atoms, 300 k-points, 2,400-point k-mesh for the density of states): 27 s on 16 vCPUs (AMD EPYC).", "Together these used 41 vCPU-minutes."]}}